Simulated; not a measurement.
{"material": "amorphous SiO₂/largely crystalline HfO₂ with an oxide layer of 75% U and 25% Al", "family": "dipole layers between amorphous silica and largely crystalline hafnia", "design": {"dopant": "U", "codopant": "Al", "share": 25}, "added_cations_1e14_per_cm2": {"Al": 1.81, "U": 5.44}, "method": "Learned potentials made this structure. NEP89 quenched the two films, and PET-MAD relaxed them, and then, with every mass set to 25 u, melted the middle of the stack at 5000 K, held it at 3200 K for 4.5 ps, cooled it to 1400 K in 9 ps and then to 100 K, and relaxed it. r²SCAN at 500 eV (PAW, Γ point, dipole correction) then relaxed it for up to 12 steps, towards 0.12 eV/Å. Atoms tagged 0 stayed where the potentials put them, and those tagged 2 moved as one body. The undoped stacks' and crystalline oxides' values were calculated beforehand in the DFT code, with the same PAW files. A threshold shift is the vacuum step of a blank, which is the same stack with a layer of HfO₂, less this stack's.", "check_against_measurements": "This method missed its check: for six elements, differences between mean shifts were 0.32 V off, where 0.25 was allowed and predicting no change gives 0.44. That supports a large change's direction, and not its size. The other quantities are unchecked. Measured with Al alone, in other stacks: +40 mV for each 10¹⁴/cm² (Suarez-Segovia et al., IEEE Electron Device Letters), and +0.12 V for 0.56 nm of its oxide (Zheng et al., IEEE Transactions on Electron Devices, 2022). No measured shift was compared for U.", "limits": "There is no silicon channel, gate metal or fixed charge, and the layer was put at the interface by hand. The potentials have no explicit long-range electrostatics. PET-MAD's energies favour large dipoles more than r²SCAN's do, so it probably exaggerates differences between layers. The slab's free faces can set its gap. The melt's height is fixed by an assumed volume for each oxide, which the added thickness mostly repeats.", "note": "This is one small glass. Its step scatters from glass to glass by 0.6 to 1.2 V, depending on the layer, so only the mean of many is a prediction. A state's shares are as the DFT code divides it among the atoms, and another division would give other shares.", "zero_of_the_shifts": "The blank only adds HfO₂ to HfO₂, which should shift nothing, yet its vacuum step lies 0.26 ± 0.05 V from that of the stack with no layer, for an unknown cause. So the zero of these shifts is unsure by about that much, and those from the blank were mostly more negative than the measured ones. This layer's mean shift is negative from the blank and positive from the stack with no layer, so the calculation doesn't show which way it moves a threshold.", "threshold_shift_of_all_cells_V": {"mean": -0.113, "standard_error": 0.063, "cells": 118, "mean_from_the_stack_with_no_layer": 0.161}, "r2SCAN": {"vacuum_step_hafnia_less_silica_eV": -0.921, "slab_gap_eV": 0.841, "highest_filled_state_shares": {"O": 0.96, "Si": 0.0, "Hf": 0.04, "U": 0.0, "Al": 0.0}, "lowest_empty_state_shares": {"O": 0.12, "Si": 0.0, "Hf": 0.0, "U": 0.88, "Al": 0.0}, "threshold_shift_V": -0.667, "largest_force_left_eV_per_angstrom": 0.38, "dopants": {"Al": {"effective_coordination_number": 3.86, "oxygen_bond_angstrom": 1.754, "share_of_its_oxygens_on_Si": 0.88, "share_of_its_oxygens_on_Hf": 0.0}, "U": {"effective_coordination_number": 4.5, "oxygen_bond_angstrom": 2.018, "share_of_its_oxygens_on_Si": 0.24, "share_of_its_oxygens_on_Hf": 0.59}}, "Si_O_Si_bridges": 40, "oxygens_on_one_Si": 16, "O_O_bonds": 0}, "structure_from_the_learned_potentials": {"cell_angstrom": [10.5, 10.5, 30.0], "elements": "O Si O O Si O O O O O O O Si Si O O Si Si O O Si O O O O O O Si Si O Si Si O Si Si Si O Si O O O Si Si O O O O O Si Si O O Si Si O O O O O O Si O O O O Si O O O O Si O O O O Hf O O Hf O O O O O O O Hf O O O O O O Hf O O O O Hf O O O Hf Hf O O Hf Hf O O O O O O O O Hf O Hf O Hf Hf O Hf O Hf O Hf O Hf Hf O Hf O O Hf O Hf Hf O O Hf O Hf O U O O Al O O O O O U O U O O O U O O O O O O O U Al O O U", "tags": "11101010001001110000010010011111101100010101111100010010000101001011001012222211221111222121212211221211112221111112122212222121211121212221121111111111111111111111111111111", "positions_angstrom": [[2.571, 5.396, 10.093], [1.089, 10.198, 13.188], [9.814, 2.17, 11.16], [10.174, 3.996, 5.193], [5.368, 2.603, 11.049], [6.128, 1.006, 5.671], [5.514, 1.399, 10.002], [4.032, 7.667, 8.294], [0.287, 7.834, 7.509], [8.171, 8.088, 7.858], [3.907, 9.876, 10.514], [9.475, 1.37, 5.584], [5.433, 10.312, 6.565], [3.119, 4.045, 9.493], [9.982, 8.426, 9.816], [7.857, 0.444, 12.058], [9.619, 8.668, 8.258], [2.504, 10.096, 6.826], [2.319, 4.42, 5.571], [2.261, 8.677, 6.024], [0.765, 8.012, 5.964], [6.929, 6.91, 9.923], [1.303, 0.606, 6.454], [10.314, 9.224, 5.353], [9.041, 5.5, 12.707], [5.412, 8.695, 6.247], [7.575, 3.194, 5.495], [9.667, 1.964, 14.374], [3.947, 0.239, 11.944], [4.562, 3.77, 10.282], [6.196, 7.051, 11.366], [8.251, 1.654, 11.112], [10.194, 4.245, 9.795], [4.936, 7.294, 6.99], [7.346, 9.699, 16.07], [0.548, 3.207, 10.681], [6.409, 2.52, 7.797], [6.594, 1.3, 8.858], [6.242, 6.45, 7.437], [1.927, 2.883, 9.789], [8.523, 5.543, 8.417], [0.552, 8.113, 10.995], [10.264, 0.127, 6.238], [8.043, 1.295, 9.534], [1.152, 3.831, 12.039], [9.834, 3.492, 13.892], [6.756, 6.112, 17.605], [5.06, 10.077, 12.843], [9.132, 2.937, 5.901], [0.816, 5.0, 5.825], [6.099, 10.469, 8.048], [2.165, 7.995, 10.362], [6.217, 2.586, 6.172], [9.75, 4.507, 8.29], [1.549, 0.695, 17.529], [9.269, 3.171, 7.505], [0.504, 5.069, 7.423], [4.152, 6.164, 6.113], [0.719, 6.55, 5.261], [6.951, 8.206, 12.16], [3.755, 4.588, 6.344], [7.656, 6.858, 14.705], [2.544, 9.824, 8.419], [3.454, 4.271, 7.908], [6.941, 0.575, 16.834], [7.463, 6.754, 8.43], [4.372, 1.872, 12.087], [6.085, 3.846, 14.26], [3.888, 0.28, 6.424], [4.923, 3.544, 5.845], [3.328, 8.805, 9.411], [9.679, 10.195, 7.7], [4.293, 4.112, 16.99], [2.841, 2.434, 22.787], [0.115, 2.426, 22.982], [4.245, 7.675, 23.277], [2.873, 0.677, 24.738], [8.125, 0.678, 24.739], [10.145, 0.145, 17.456], [0.643, 8.787, 17.372], [0.109, 5.922, 22.986], [8.119, 4.177, 24.753], [1.597, 9.095, 19.97], [4.651, 6.091, 19.058], [1.041, 6.074, 20.285], [6.376, 5.645, 12.226], [9.492, 4.173, 23.278], [2.869, 4.174, 24.748], [0.434, 0.671, 24.797], [9.397, 9.494, 19.0], [2.832, 5.92, 22.79], [3.988, 7.614, 21.123], [8.082, 5.92, 22.792], [0.224, 7.839, 19.372], [8.092, 2.436, 22.792], [0.116, 9.421, 22.978], [9.456, 6.783, 17.946], [9.915, 1.69, 15.958], [1.583, 2.425, 24.37], [8.122, 7.673, 24.743], [9.514, 7.922, 21.022], [5.68, 7.68, 24.807], [3.339, 9.424, 20.653], [8.226, 9.483, 20.629], [4.382, 1.323, 15.929], [0.426, 9.388, 11.956], [4.245, 4.177, 23.277], [6.834, 2.428, 24.374], [5.361, 9.425, 22.986], [0.183, 6.688, 15.187], [3.888, 0.75, 21.191], [8.932, 4.222, 18.817], [7.035, 0.768, 20.189], [0.571, 3.952, 17.483], [4.004, 4.191, 21.176], [0.43, 7.674, 24.802], [2.433, 4.81, 16.967], [5.685, 0.677, 24.8], [9.497, 7.671, 23.274], [5.678, 4.177, 24.806], [3.082, 2.519, 20.448], [4.251, 0.678, 23.274], [2.87, 7.673, 24.745], [6.829, 5.926, 24.378], [5.366, 2.429, 22.984], [0.39, 4.233, 19.562], [5.358, 5.928, 22.991], [5.8, 4.474, 18.188], [2.839, 9.424, 22.789], [3.124, 5.833, 20.477], [5.639, 7.804, 18.483], [9.413, 3.821, 21.121], [1.582, 9.421, 24.37], [6.774, 8.336, 19.892], [8.091, 9.424, 22.79], [3.444, 0.374, 17.52], [0.428, 4.172, 24.804], [9.502, 0.673, 23.272], [6.832, 9.425, 24.372], [2.543, 4.349, 19.112], [2.658, 6.078, 12.918], [1.578, 5.921, 24.374], [1.682, 4.255, 14.99], [9.144, 3.314, 17.13], [7.01, 2.868, 11.493], [6.165, 1.895, 15.426], [0.017, 0.872, 13.574], [6.526, 3.484, 19.83], [6.765, 9.773, 12.822], [2.991, 6.352, 15.573], [9.315, 0.762, 21.173], [0.478, 6.745, 11.813], [1.382, 9.268, 14.467], [6.914, 10.062, 14.571], [8.546, 6.837, 16.314], [3.411, 9.054, 16.478], [1.867, 7.875, 16.037], [1.854, 6.602, 17.8], [7.974, 2.039, 14.382], [6.938, 3.169, 16.95], [8.118, 2.362, 20.436], [9.185, 1.676, 18.431], [4.61, 7.235, 11.105], [8.923, 9.364, 16.193], [4.302, 9.394, 18.843], [6.608, 8.466, 16.796], [3.865, 1.81, 18.781], [1.146, 2.573, 20.302], [7.655, 4.643, 13.496], [3.036, 6.538, 11.266], [8.583, 4.78, 15.756], [2.461, 0.306, 12.586], [0.915, 5.266, 13.499]]}, "structure_after_r2SCAN": {"cell_angstrom": [10.5, 10.5, 30.0], "elements": "O Si O O Si O O O O O O O Si Si O O Si Si O O Si O O O O O O Si Si O Si Si O Si Si Si O Si O O O Si Si O O O O O Si Si O O Si Si O O O O O O Si O O O O Si O O O O Si O O O O Hf O O Hf O O O O O O O Hf O O O O O O Hf O O O O Hf O O O Hf Hf O O Hf Hf O O O O O O O O Hf O Hf O Hf Hf O Hf O Hf O Hf O Hf Hf O Hf O O Hf O Hf Hf O O Hf O Hf O U O O Al O O O O O U O U O O O U O O O O O O O U Al O O U", "tags": "11101010001001110000010010011111101100010101111100010010000101001011001012222211221111222121212211221211112221111112122212222121211121212221121111111111111111111111111111111", "positions_angstrom": [[2.607, 5.38, 10.116], [1.154, 10.145, 13.131], [9.85, 2.151, 11.129], [10.174, 3.996, 5.193], [5.393, 2.597, 11.059], [6.128, 1.006, 5.671], [5.529, 1.399, 10.008], [4.032, 7.667, 8.294], [0.287, 7.834, 7.509], [8.171, 8.088, 7.858], [4.003, 9.836, 10.477], [9.475, 1.37, 5.584], [5.433, 10.312, 6.565], [3.153, 4.041, 9.493], [9.999, 8.413, 9.816], [7.882, 0.443, 12.043], [9.619, 8.668, 8.258], [2.504, 10.096, 6.826], [2.319, 4.42, 5.571], [2.261, 8.677, 6.024], [0.765, 8.012, 5.964], [6.902, 6.893, 9.916], [1.303, 0.606, 6.454], [10.314, 9.224, 5.353], [9.185, 5.417, 12.624], [5.412, 8.695, 6.247], [7.575, 3.194, 5.495], [9.694, 1.85, 14.34], [4.001, 0.21, 11.913], [4.59, 3.766, 10.294], [6.223, 7.036, 11.38], [8.275, 1.645, 11.095], [10.223, 4.239, 9.792], [4.936, 7.294, 6.99], [7.5, 9.754, 16.032], [0.583, 3.175, 10.636], [6.409, 2.52, 7.797], [6.594, 1.3, 8.858], [6.242, 6.45, 7.437], [1.962, 2.867, 9.76], [8.523, 5.543, 8.417], [0.599, 8.053, 10.945], [10.264, 0.127, 6.238], [8.049, 1.298, 9.522], [1.231, 3.767, 12.014], [9.937, 3.378, 13.837], [7.213, 6.053, 17.589], [5.078, 10.024, 12.834], [9.132, 2.937, 5.901], [0.816, 5.0, 5.825], [6.099, 10.469, 8.048], [2.212, 8.009, 10.335], [6.217, 2.586, 6.172], [9.75, 4.507, 8.29], [1.97, 0.598, 17.467], [9.269, 3.171, 7.505], [0.504, 5.069, 7.423], [4.152, 6.164, 6.113], [0.719, 6.55, 5.261], [6.99, 8.204, 12.132], [3.755, 4.588, 6.344], [7.845, 6.762, 14.631], [2.544, 9.824, 8.419], [3.454, 4.271, 7.908], [6.862, 0.536, 16.844], [7.463, 6.754, 8.43], [4.406, 1.845, 12.086], [6.258, 3.98, 14.391], [3.888, 0.28, 6.424], [4.923, 3.544, 5.845], [3.355, 8.813, 9.379], [9.679, 10.195, 7.7], [4.944, 3.839, 16.824], [3.464, 2.304, 22.664], [0.739, 2.296, 22.858], [4.868, 7.546, 23.154], [3.497, 0.547, 24.615], [8.748, 0.548, 24.615], [10.55, 0.075, 17.342], [1.034, 8.679, 17.11], [0.732, 5.792, 22.863], [8.742, 4.047, 24.63], [2.13, 8.876, 19.778], [5.058, 6.031, 18.92], [1.61, 5.943, 20.153], [6.56, 5.632, 12.239], [10.115, 4.043, 23.154], [3.492, 4.044, 24.624], [1.058, 0.541, 24.674], [9.965, 9.415, 18.901], [3.456, 5.79, 22.667], [4.578, 7.506, 20.978], [8.706, 5.79, 22.668], [0.728, 7.678, 19.156], [8.715, 2.306, 22.668], [0.739, 9.291, 22.855], [9.752, 6.828, 17.78], [10.196, 1.631, 15.874], [2.206, 2.295, 24.246], [8.745, 7.544, 24.619], [10.078, 7.778, 20.858], [6.304, 7.55, 24.684], [3.815, 9.287, 20.562], [8.815, 9.35, 20.538], [4.533, 1.29, 15.681], [0.447, 9.237, 12.007], [4.868, 4.047, 23.154], [7.457, 2.298, 24.251], [5.985, 9.295, 22.862], [0.48, 6.66, 14.961], [4.466, 0.601, 21.033], [9.564, 4.229, 18.728], [7.594, 0.7, 20.149], [1.174, 3.721, 17.391], [4.607, 4.078, 21.019], [1.054, 7.544, 24.679], [2.93, 4.704, 16.866], [6.308, 0.547, 24.676], [10.12, 7.542, 23.151], [6.301, 4.047, 24.683], [3.731, 2.374, 20.308], [4.874, 0.549, 23.15], [3.493, 7.544, 24.621], [7.452, 5.796, 24.254], [5.99, 2.299, 22.861], [1.004, 4.082, 19.461], [5.982, 5.798, 22.868], [6.26, 4.483, 18.281], [3.463, 9.294, 22.666], [3.641, 5.733, 20.45], [6.081, 7.766, 18.467], [10.062, 3.658, 21.001], [2.205, 9.291, 24.246], [7.288, 8.298, 19.808], [8.715, 9.294, 22.667], [3.838, 0.218, 17.37], [1.051, 4.042, 24.68], [10.125, 0.543, 23.149], [7.455, 9.296, 24.248], [3.154, 4.278, 18.949], [2.696, 6.106, 13.011], [2.201, 5.791, 24.25], [1.95, 4.291, 14.962], [9.719, 3.345, 17.033], [7.042, 2.867, 11.501], [6.203, 2.214, 15.774], [0.014, 0.753, 13.508], [7.103, 3.444, 19.758], [6.796, 9.765, 12.82], [3.592, 6.262, 15.657], [9.91, 0.626, 21.047], [0.658, 6.638, 11.683], [1.604, 9.272, 14.413], [7.097, 9.931, 14.526], [8.814, 6.868, 16.193], [3.759, 8.943, 16.289], [2.272, 7.747, 15.795], [2.033, 6.406, 17.576], [8.026, 2.004, 14.503], [7.452, 3.173, 16.995], [8.715, 2.242, 20.354], [9.648, 1.657, 18.351], [4.625, 7.131, 11.229], [9.1, 9.501, 16.211], [4.718, 9.283, 18.709], [6.916, 8.412, 16.748], [4.421, 1.683, 18.558], [1.811, 2.433, 20.175], [7.806, 4.608, 13.472], [2.994, 6.543, 11.293], [9.014, 4.827, 15.741], [2.467, 0.282, 12.445], [0.992, 5.164, 13.467]]}, "run_times": ["melt and quench of 2 cells with the learned potential PET-MAD, 64 runs (173 atoms): 2,999 to 6,741 s each on 4 vCPUs (AMD EPYC, Intel Xeon).", "r²SCAN relaxation, 126 runs (173 atoms): 633 to 6,068 s each on 16 vCPUs (AMD EPYC, Intel Xeon).", "HSE06 single point, 4 runs (173 atoms): 687 to 966 s each on 16 vCPUs (AMD EPYC, Intel Xeon)."]}